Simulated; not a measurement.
{"formula": "ZrO2", "space_group": "Pbca", "property": "surface energy and band edges", "of": {"face": "(0 1 1)", "termination": "Zr, with 2 O at 0.54 Å beneath it as cut"}, "method": {"name": "r²SCAN on a slab, with HSE06 for the band edges that are marked so", "program": "dft", "known_error": "In our tests on ten faces, ionisation energies were on average 0.4 eV off in HSE06 and 0.8 in r²SCAN, and up to 1.1 and 1.7 too low (MgO), and seven faces' affinities 0.3 and 0.4 eV off on average, and up to 0.9 and 1.2; the surface energy is untested."}, "notes": ["The band edges are the crystal's own, and leave out the face's states in the gap.", "The cut parts a slightly buckled plane of atoms, and a face that ends in the whole plane can have very different values.", "The cut breaks 20.0 Zr–O (2.14 to 2.24 Å) bonds per nm², for the two new faces together.", "The slab is bare and stoichiometric. A learned potential (PET-OMat) chose its cut and starting positions, from which r²SCAN relaxed it, with its middle held. A reconstruction may have been missed.", "The remaining notes are on the crystal's structure and ground state.", "A crystal with this formula and space group has been made, but this one began from another, predicted structure, and needn't have the same arrangement of atoms.", "The gap in r²SCAN is typically 20 to 30% too narrow, by our tests."], "caution": "Some of these results are doubtful; see the notes after them.", "values": {"surface_energy_J_per_m2": 1.47, "ionisation_energy_eV": 6.53, "electron_affinity_eV": 2.41, "ionisation_energy_hse06_eV": 7.23, "electron_affinity_hse06_eV": 2.06, "gap_at_face_eV": 3.98, "filled_surface_states_above_valence_top_eV": 0.14, "tensile_surface_stress_averaged_over_directions_N_per_m": 0.4, "outer_atoms_move_out_from_slab_middle_A": {"Zr": -0.88}}, "measured": ["Measured on ZrO2 (phase not stated): electron affinity 2.5 eV.", "Measured on ZrO2 (phase not stated): electron affinity 2.4 eV.", "Measured on ZrO2 (monoclinic, P21/c): mean surface energy 1.9 J/m² (surface enthalpy, derived from calorimetric data).", "Measured on ZrO2 (amorphous): mean surface energy 0.7 J/m² (surface enthalpy, derived from calorimetric data).", "Measured on ZrO2 (monoclinic, P21/c): mean surface energy 1.9 J/m² (surface enthalpy, derived from experimental data)."], "structure": {"cell": {"a": 5.206, "b": 5.327, "c": 10.224}, "sites": [["Zr", "8c", 0.0413, 0.1583, 0.1381], ["O", "8c", 0.1721, 0.6636, 0.5322], ["O", "8c", 0.2481, 0.5877, 0.7751]], "relaxed_in": "r²SCAN", "starting_structure": "a calculated one from the Alexandria database", "slab": {"atoms": 120, "thickness_A": 23.6, "surface_cell": {"a": 5.21, "b": 11.53, "gamma": 90.0}}}, "ground_state": {"method": "r²SCAN", "program": "dft", "energy_above_hull_meV_per_atom": 9, "magnetic_order": "none"}, "notes_on_the_results": {"notes": ["Relaxing forms new Zr–O bonds of 2.08 Å in place of severed ones.", "It moves Zr atoms by up to 1.0 Å, so the values are of a face that has rearranged, and may no longer end as it was cut.", "The remaining notes are on the crystal's structure and ground state.", "The crystal lies 9 meV per atom above another structure of this formula, a measured one (COD 2300296) in space group P2_1/c."]}, "run_times": {"this_property": ["The learned potential PET-OMat, first guess at the structure, which DFT may not use (24 atoms): 8 s on 4 vCPUs (AMD EPYC).", "The learned potential PET-OMat, screening and relaxations of candidate slabs, 4 runs: from 86 s (at most 128 atoms, 1 face) to 6.0 min (at most 200 atoms, 2 faces) on 16 vCPUs, summing to 14 min.", "r²SCAN relaxation in a fixed cell, 6 runs (cell with vacuum): from 28 s (48 atoms, 16 k-points, 7 steps) to 2.7 min (144 atoms, 6 k-points, 5 steps) on 16 vCPUs (Intel Xeon), summing to 7.7 min.", "r²SCAN single point, 8 runs (cell with vacuum): from 15 s (48 atoms, 16 k-points) to 67 s (144 atoms, 6 k-points) on 16 vCPUs, summing to 5.7 min.", "r²SCAN single point, 4 runs: from 16 s to 44 s (both of those: 24 atoms, 48 k-points) on 4 vCPUs (Intel Xeon), summing to 1.9 min.", "r²SCAN single point with band energies, 3 runs (cell with vacuum): from 76 s (72 atoms, 16 k-points, bands at 28 k-points) to 2.7 min (120 atoms, 8 k-points, bands at 22 k-points) on 16 vCPUs (Intel Xeon), summing to 6.3 min.", "r²SCAN single point with band energies, 2 runs (24 atoms, bands at 1 k-point): 11 s (18 k-points) and 15 s (24 k-points) on 4 vCPUs (Intel Xeon).", "HSE06 single point, 4 runs: from 25 s (24 atoms, 18 k-points) to 4.5 min (72 atoms, 6 k-points, cell with vacuum) on 16 vCPUs (Intel Xeon), summing to 7.7 min.", "Together these used 11 vCPU-hours.", "These runs were for 3 cuts of its faces together."]}}